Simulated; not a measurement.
{"formula": "Na3Sn2ClF6", "space_group": "R-3c", "property": "point defect", "of": {"defect": "Sn on Na's site", "site": ["Na", "6b", 0, 0, 0]}, "method": {"name": "HSE06 supercell at one k-point, with the atoms held where r²SCAN left them after a search in PBEsol, and corrected for its size", "program": "VASP 6.6.1, with our DFT code for the band gap and the permittivities, and pydefect 0.10.1 for the correction"}, "notes": ["Charges from +3 to +1 were calculated, in a supercell of 72 atoms whose images lie 9.9 Å apart. There, at one mean-value k-point, away from Γ, VASP relaxed eleven defect structures with PBEsol, and then, with r²SCAN, the best at each charge that the defect held. A relaxation stops, often at its first step in the second functional, once it is predicted to gain under 4 meV more in the first or 8 meV in the second, and that gain is counted. One that runs out of steps may have up to 50 meV left. The size correction (after Kumagai and Oba) uses a static permittivity of 6.1 to 13.3 by axis. Of two sites it is on the one that is lowest at a charge of +3, by 0.65 eV in PBEsol. Its other charges were started only there, and on another site its levels may differ.", "Only the nearest neighbours are listed, so longer bonds may be left out.", "The remaining notes are on the crystal's structure and ground state.", "The gap of a halide in r²SCAN is typically 25 to 35% too narrow, by our tests."], "caution": "Some of these results are doubtful; see the notes after them.", "values": {"host_band_gap_eV": 4.23, "stable_charges": null, "transition_levels": [{"charges": "+3/+1", "above_valence_band_eV": null, "below_conduction_band_eV": null}, {"charges": "+1/0", "above_valence_band_eV": null, "below_conduction_band_eV": null}]}, "structure": {"cell": {"a": 5.722, "c": 42.993}, "sites": [["Na", "6b", 0, 0, 0], ["Na", "12c", 0, 0, 0.1844], ["Sn", "12c", 0, 0, 0.1081], ["Cl", "6a", 0, 0, 0.25], ["F", "36f", 0.0434, 0.418, 0.3069]], "relaxed_in": "r²SCAN", "starting_structure": "a calculated one from the Materials Cloud three-dimensional crystals database, as copied in the data set Massive Atomic Diversity"}, "ground_state": {"method": "r²SCAN", "program": "our DFT code", "energy_above_hull_meV_per_atom": 0, "magnetic_order": "none"}, "notes_on_the_results": {"notes": ["VASP then ran HSE06 on three of the defect's structures and on the perfect cell, with the atoms held. Those are the states that were stable in r²SCAN or might become so, and the hybrid hasn't tested any other charge. The valence-band top is the perfect cell's highest level, moved by r²SCAN's step from its k-point to the true top, and the gap of 4.2 eV is HSE06's by our DFT code. These values leave out spin–orbit coupling, which narrows the ground state's gap by 0.02 eV.", "The study in r²SCAN has these doubts. At a charge of +3, but for the move of the valence-band top to HSE06's, holes are bound hardly more deeply than in the perfect crystal, if at all, and may lie on the host. So that charge isn't counted. Whether a charge more positive than +1 is stable isn't known, since that turns on an energy that this method can't give. No charge more negative than +1 was calculated. The defect may rearrange again to take more carriers, so which of those are stable isn't known. The hybrid ran only on its structures, so a level beside a charge of +3 and 0 isn't settled here either.", "As the Fermi level rises through the gap, the defect's charge seems to go from +3 to +1, then 0. (+3/+1) isn't settled, and came out 1.89 eV above the valence-band top and 2.34 eV below the conduction-band bottom. It takes more than one electron at once (negative U), and there the charge +2 lies 0.88 eV higher. (+1/0) isn't settled: at a charge of 0, its electron might trap itself in so polar a crystal, and no distortion that would trap it was calculated. It isn't known whether the defect can turn negative.", "Counting from the valence-band top, the study from r²SCAN's energies, in the same gap, has (+3/+1) at 1.79 eV; (+1/0) not settled. Not all of that study's levels are settled.", "At a charge of +3, it has 6 F at 1.98 Å, where Na had 6 F at 2.27 Å. At a charge of +1, it has 6 F at 2.34 to 2.37 Å, where Na had 6 F at 2.27 Å.", "HSE06 often makes so wide a gap too narrow, by a few tenths of an eV or, in the widest, by over 2 eV, so levels may lie further from one edge or both than is given, and one just inside the true gap may be missed."], "on_the_method": {"known_error": "This sort of defect wasn't checked systematically, but donors' levels deeper than 0.1 eV were 0.3 eV from measured ones on average, and anion vacancies' 0.5 eV."}}, "run_times": {"this_property": ["Our DFT code, r²SCAN single point (24 atoms, 32 k-points): 11 s on 4 vCPUs (AMD EPYC).", "Our DFT code, HSE06 single point with band energies (24 atoms, 16 k-points, bands at 2 k-points): 75 s on 16 vCPUs (AMD EPYC).", "Our DFT code, r²SCAN single point with band energies (24 atoms, 50 k-points, bands at 4 k-points): 13 s on 4 vCPUs (AMD EPYC).", "Our DFT code, r²SCAN DFPT Γ-point phonons, permittivity and Born charges with their ground state (24 atoms, 32 k-points, further k-points of its own for the field's response): 70 s on 16 vCPUs (AMD EPYC).", "pydefect, finite-size charge corrections, 17 runs: 2 to 5 s each on 4 vCPUs, summing to 52 s.", "Its runs, timed or not, include those on the perfect crystal, and the semilocal search for the defect's structures."]}}